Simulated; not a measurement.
{"formula": "Rh3ZnC", "space_group": "Pm-3m", "property": "optical response and colour of a metal", "method": {"name": "r²SCAN", "program": "dft", "known_error": "In our tests on 21 metals, its reflectance near 633 nm missed the measured one by 4 percentage points in the median, but by 19 to 28 in copper, TiN and AuAl₂, and in an earlier test by 38 in VN."}, "notes": ["The spectrum is that of independent particles, without local fields or spin–orbit coupling. The free electrons' damping isn't calculated, but taken as 0.1 eV. The transitions between bands are smeared by 0.1 eV, and their lifetimes, which would smooth peaks and dips, are left out.", "A reflectance is a flat surface's at normal incidence, and the colour is that of its mirror reflection in daylight. They and ε are means over polarisations. The film is free-standing and has that mean ε, and the sunlight is AM1.5G. The sphere is far smaller than the wavelength, and a value for a range is a mean over photon energy. The dip is the lowest clear local minimum from 390 to 750 nm, and its place is only rough.", "The lowest plasmon is taken as the first energy at which ε₁ rises through zero with an ε₂ under 2, or under 5 if that zero is sharp. The strongest peak of energy loss can lie far higher. Over 8 eV ε₁ often grazes zero, so the plasmon can be many eV wide, and another zero could have counted. Its energy hasn't been tested against measurement."], "values": {"unscreened_plasma_energy_of_free_electrons_eV": 4.15, "lowest_plasmon_eV": 14.4, "interband_onset_eV": null, "reflectance_percent": {"450 nm": 52, "550 nm": 59, "633 nm": 65, "650 nm": 63}, "permittivity_at_633_nm": {"ε1": -4.0, "ε2": 36}, "dip_in_reflectance": {"wavelength_nm": 470, "reflectance_percent": 49}, "interband_ε2": {"0.5 eV": 14, "0.75 eV": 21, "1 eV": 26, "1.25 eV": 27, "1.5 eV": 30, "2 eV": 33, "3 eV": 14, "5 eV": 10}, "plasmonic_quality_−ε1/ε2_at_633_nm": 0.11, "colour_CIELAB": {"L*": 81, "a*": 3, "b*": 7, "C*": 8}, "sunlight_absorbed_by_an_opaque_piece_percent": 43, "daylight_through_a_10_nm_film_percent": 20, "absorption_of_a_small_sphere_in_water_um2_per_um3": {"400 to 700 nm": 14, "700 to 1350 nm": 3.6}, "mean_interband_ε2_from_800_to_2500_nm": 24}, "structure": {"cell": {"a": 4.002}, "sites": [["Rh", "3c", 0, 0.5, 0.5], ["Zn", "1a", 0, 0, 0], ["C", "1b", 0.5, 0.5, 0.5]], "relaxed_in": "r²SCAN", "starting_structure": "a calculated one from the Open Quantum Materials Database"}, "ground_state": {"method": "r²SCAN", "program": "dft", "energy_above_hull_meV_per_atom": 79, "magnetic_order": "none"}, "notes_on_the_results": {"notes": ["The mean ε₁ first rises through zero at 0.67 eV, but with an ε₂ of 23 that is too damped to count as a plasmon. The lowest zero that is sharp, or has little loss, is the plasmon at 14.40 eV.", "Up to 8 eV, the mean ε₂ of the transitions between bands has local peaks of 38 at 1.8 eV, 10 at 5.1 eV and 9.8 at 6.6 eV. It is already over 1 at 0.3 eV, the lowest energy that is looked at, so no onset is given. A clear window, in which it stays under 1 just above the plasmon, is looked for only where the plasmon lies under 5 eV.", "Between 0.5 and 5 eV, a small sphere of it in water absorbs with its most prominent peak at 4.04 eV, where its cross-section for each volume is 70 μm² per μm³ and ε is −1.8 + 5.7i. The sphere's plasmon needs ε₁ near −3.5 and a small ε₂."]}, "run_times": {"this_property": ["r²SCAN single point with independent-particle optics (5 atoms, 11×11×11 k-mesh, 70 bands, k·p interpolation between the k-points): 35 s on 4 vCPUs (AMD EPYC)."]}}